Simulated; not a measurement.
{"fragment": "SiH3F", "formula": "SiH3F", "face": "Mo₃Si(110)", "about": "Part of a network of reactions for the thermal atomic layer deposition of Mo3Si on itself. The slab was cut from the crystal at rev-vdW-DF2's lattice (a = 4.891 Å), and is 6.7 Å thick, with its lowest 44% of atoms held and Si outermost. In rev-vdW-DF2 it had the lowest surface energy of 15 endings of 5 low-index faces that aren't polar, each in its smallest cell, at chemical potentials midway between those of the film's equilibria with its two neighbouring solids. In rev-vdW-DF2's tests of this slab with Cl, CO and an adatom, a finer k-mesh than the energies' moved an energy of adsorption by up to 0.008 eV (0.5%), a wider cell (where the site was the same) by 0.005 eV (0.3%), and more held layers by 0.05 eV (3.1%), where the percentages are of those energies' mean size.", "method": "Plane-wave PAW DFT. rev-vdW-DF2 made the structures and vibrations, from starts that learned potentials proposed, and r²SCAN+rVV10, optB88-vdW and RPBE are single points on those structures. optB88-vdW is close kin to rev-vdW-DF2, so their agreement shows little, and RPBE has no dispersion, so it binds large fragments too weakly. A star marks what is adsorbed. Each fragment is alone in its cell on a clean face, where a film that grows is crowded and rough. Energies are electronic, with no zero-point energy unless they say so. The slab is Mo48Si24, with its lowest 32 atoms held, in a cell of 1.35 nm² by 22.5 Å, with a dipole correction. Its k-mesh is 2×2 shifted for structures and 3×3 shifted for energies, which are extrapolated from a Gaussian smearing of 0.2 eV. Each energy had a search for lower electronic states. rev-vdW-DF2's also tested for a magnet, and the other methods have spin only where it found one. Free molecules and solids were relaxed in rev-vdW-DF2 too, in cells and meshes of their own, and each method has one cutoff for them and the slab. Atoms count as bonded within 1.22 times the sum of their covalent radii plus 0.1 Å, and hollows of different stacking aren't told apart. Wavenumbers are with the slab held still, so by the reduced mass the stretch of a bond to one of its atoms is too low, by up to about half where that atom is much the lighter.", "search": "The learned potential PET-MAD relaxed 40 starts, which were made by bringing the free molecule down onto the face, and as that could put its centre on the slab, 24 more that were docked. It then tried 16 changes to the lowest. Another learned potential relaxed 96 more starts. DFT relaxed 2 of the proposed structures.", "known_errors": ["Against 9 binding energies of H, O and small molecules on Ru, Rh and Ir, derived from measurements, the mean absolute error was 0.33 eV (29% of the mean size) in rev-vdW-DF2, 0.49 (43%) in r²SCAN+rVV10, 0.33 (29%) in optB88-vdW and 0.29 (25%) in RPBE. In rev-vdW-DF2, all of them were too strong. RPBE's error is mostly that of NH₃ and two alkanes, which it binds too weakly or not at all. In rev-vdW-DF2, 7 differences between them of over 0.2 eV (0.61 on average) were 25% off, and 100% had the right sign. So rev-vdW-DF2 missed our pass mark (0.2 eV and 25%, with differences under 50% off and 85% right in sign). Trends between faces are barely tested. No measured case had a halogen, a precursor or a large ligand, or was on Mo or a compound.", "A random 75 early fragments were searched again, about three times as hard and from another seed. In rev-vdW-DF2 that found a state over 0.1 eV lower (3% of a mean formation energy) in 6 of them, by at most 0.8 eV. The larger ones among them had had about 50 to 65 starts on PET-MAD, where later ones have 112."], "adsorption_energy_eV": {"reaction": "SiH3F(g) → SiH3F*", "rev-vdW-DF2": -1.56, "r²SCAN+rVV10": -1.72, "optB88-vdW": -1.43, "RPBE": -0.99, "range": "0.73 eV, 51% of their mean size (0.29 eV without RPBE)", "signs": "agree"}, "formation_energy_eV": {"reaction": "HF(g) + SiH4(g) → SiH3F* + H2(g)", "rev-vdW-DF2": -2.66, "r²SCAN+rVV10": -2.88, "optB88-vdW": -2.59, "RPBE": -1.97, "range": "0.91 eV, 36% of their mean size (0.29 eV without RPBE)", "signs": "agree"}, "desorption": {"about": "Whole, by detailed balance with an ideal gas, assuming that every collision sticks with no barrier, on 15 sites a nm². It may react sooner. The adsorbate's atoms vibrate harmonically on a rigid slab, with imaginary modes and those under 50 cm⁻¹ raised to that, which understates the entropy of what is loosely bound.", "°C": [200, 300, 400], "rev-vdW-DF2_zero_point_change_on_adsorbing_eV": 0.02, "free_energy_of_adsorption_at_10_Pa_eV": {"rev-vdW-DF2": [-0.3, -0.05, 0.21], "r²SCAN+rVV10": [-0.46, -0.21, 0.05], "optB88-vdW": [-0.17, 0.09, 0.35], "RPBE": [0.27, 0.53, 0.78]}, "log10_rate_constant_per_s": {"rev-vdW-DF2": [0.8, 3.6, 5.5], "r²SCAN+rVV10": [-0.9, 2.2, 4.4], "optB88-vdW": [2.3, 4.8, 6.6], "RPBE": [6.9, 8.6, 9.8], "range": [7.8, 6.4, 5.4], "range_without_RPBE": [3.2, 2.6, 2.2]}}, "in_rev-vdW-DF2": {"bonded": "Si to 2 Mo and 2 Si; H to 1 Mo (×2)", "bonds_to_the_slab_Å": {"Si2–Mo(s)": [2.62, 2.63], "Si2–Si(s)": [2.7, 2.81], "H3–Mo(s)": [1.81], "H4–Mo(s)": [1.82]}, "own_bonds_Å": {"F1–Si2": 1.63, "Si2–H3": 1.7, "Si2–H4": 1.7, "Si2–H5": 1.49}, "bader_charge_e": -0.42, "bader_charges_e": {"F1": -0.86, "Si2": 2.13, "H3": -0.52, "H4": -0.53, "H5": -0.64}, "work_function_eV": {"clean": 4.7, "with_it": 4.92}, "d_band_centre_of_the_bonded_atoms_when_clean_eV": -0.28, "largest_move_of_a_slab_atom_Å": 0.17, "wavenumbers_cm-1": "99 108 182 230 293 570 640 724 774 814 1130 1163 1547 1558 2139", "poses_and_their_eV_above_it_on_the_structures_mesh": [["Si to 2 Mo and 2 Si; H to 1 Mo (×2)", 0.0], ["F to 1 Mo; Si to 2 Mo and 2 Si; H to 1 Mo", 0.69]], "structure_Å": "F1 0.00 0.00 2.71; Si2 -1.23 -0.36 1.70; H3 -1.72 1.24 1.38; H4 -0.69 -1.95 1.39; H5 -2.33 -0.67 2.66; Mo(s) -0.76 -1.84 -0.43; Mo(s) -1.56 1.15 -0.42; Si(s) -3.19 -1.00 -0.05; Si(s) 0.86 0.30 -0.06"}, "run_times": ["a search for a fragment's poses with the learned potential PET-MAD (77 atoms): 460 s on 16 vCPUs (AMD EPYC).", "relaxations with a learned potential, and not DFT (77 atoms): 23 s on one shared H100.", "rev-vdW-DF2 relaxation of a slab, 3 runs (72 to 77 atoms): 31 to 82 s each on 16 vCPUs (AMD EPYC).", "rev-vdW-DF2 single point on a slab, with a search for lower electronic states, 3 runs (72 to 77 atoms): 19 to 450 s each on 16 vCPUs (AMD EPYC).", "r²SCAN+rVV10 single point on a slab, with a search for lower electronic states, 2 runs (72 to 77 atoms): 95 to 200 s each on 16 vCPUs (AMD EPYC).", "optB88-vdW single point on a slab, with a search for lower electronic states, 2 runs (72 to 77 atoms): 30 to 68 s each on 16 vCPUs (AMD EPYC).", "RPBE single point on a slab, with a search for lower electronic states, 2 runs (72 to 77 atoms): 39 to 57 s each on 16 vCPUs (AMD EPYC).", "rev-vdW-DF2 force constants of an adsorbate by finite differences in the DFT code (77 atoms): 535 s on 16 vCPUs (AMD EPYC)."]}